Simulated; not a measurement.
{"formula": "Zn2P2O7", "space_group": "C2/m", "property": "point defect", "of": {"defect": "C on O's site", "site": ["O", "2c", 0, 0, 0.5]}, "method": {"name": "HSE06 supercell at one k-point, with the atoms held where r²SCAN left them after a search in PBEsol, and corrected for its size", "program": "VASP 6.6.1, with our DFT code for the band gap and the permittivities, and pydefect 0.10.1 for the correction", "known_error": "Only two deep acceptors' levels were checked, which were 0.06 and 0.13 eV deeper than measured."}, "notes": ["Only the nearest neighbours are listed, so longer bonds may be left out.", "The remaining notes are on the crystal's structure and ground state.", "A real form can lie above another if it is made at high pressure or temperature. DFT can also misrank two forms, as r²SCAN puts rutile above anatase, and hcp Co above bcc.", "The gap in r²SCAN is typically 20 to 30% too narrow, by our tests."], "caution": "Some of these results are doubtful; see the notes after them.", "structure": {"cell": {"a": 6.563, "b": 8.263, "c": 4.513, "beta": 104.86}, "sites": [["Zn", "4g", 0, 0.3094, 0], ["P", "4i", 0.2157, 0, 0.4071], ["O", "2c", 0, 0, 0.5], ["O", "4i", 0.382, 0, 0.7136], ["O", "8j", 0.2224, 0.153, 0.222]], "relaxed_in": "r²SCAN", "starting_structure": "a calculated one from the Materials Project"}, "values": {"host_band_gap_eV": 5.93, "stable_charges": null, "transition_levels": [{"charges": "+2/+1", "above_valence_band_eV": 1.11, "below_conduction_band_eV": 4.83}, {"charges": "+1/-1", "above_valence_band_eV": null, "below_conduction_band_eV": null}, {"charges": "-1/-2", "above_valence_band_eV": 3.25, "below_conduction_band_eV": 2.68}]}, "ground_state": {"method": "r²SCAN", "program": "our DFT code", "energy_above_hull_meV_per_atom": 10, "magnetic_order": "none"}, "notes_on_the_results": {"notes": ["Charges from +2 to −2 were calculated, in a supercell of 88 atoms whose images lie 9.7 Å apart. There, at one k-point, VASP relaxed 15 defect structures with PBEsol, and then, with r²SCAN, the best at each charge that the defect held. A relaxation stops, often at its first step in the second functional, once it is predicted to gain under 4 meV more in the first or 8 meV in the second, and that gain is counted. One that runs out of steps may have up to 50 meV left. The size correction (after Kumagai and Oba) uses a static permittivity of 8 to 27 by axis. Of three sites it is on the one that is lowest at a charge of −2, by 0.34 and 1.41 eV in PBEsol. Its other charges were started only there, and on another site its levels may differ.", "VASP then ran HSE06 on five of the defect's structures and on the perfect cell, with the atoms held. Those are the states that were stable in r²SCAN or might become so, and the hybrid hasn't tested any other charge. The valence-band top is the perfect cell's highest level, moved by r²SCAN's step from its k-point to the true top, and the gap of 5.9 eV is HSE06's by our DFT code.", "The study in r²SCAN has these doubts. The closed shell at a charge of 0 came out unstable beside a stable open one, from whose structure it wasn't started. So a lower form or spin of it may have been missed, and its energy and levels aren't settled. That charge may be the lowest in mid-gap, so the energy there isn't settled. The hybrid ran only on its structures, so a level beside a charge of 0 isn't settled here either.", "As the Fermi level rises through the gap, the defect's charge seems to go from +2 to +1, then −1, then −2. (+2/+1) lies 1.11 eV above the valence-band top and 4.83 eV below the conduction-band bottom. (+1/−1) isn't settled, and came out 2.26 eV above the valence-band top and 3.67 eV below the conduction-band bottom. It takes more than one electron at once (negative U), and there the charge 0 lies 0.27 eV higher. (−1/−2) lies 3.25 eV above the valence-band top and 2.68 eV below the conduction-band bottom.", "Counting from the valence-band top, the study from r²SCAN's energies, in the same gap, has (+2/+1) at 1.11 eV; (+1/−1) at 2.21 eV; (−1/−2) at 3.38 eV. Not all of that study's levels are settled.", "At a charge of −2, it has 2 P at 1.69 Å and 2 Zn at 2.11 Å, where O had 2 P at 1.58 Å, and lies 0.7 Å off the site, and 2 Zn atoms have moved 0.9 Å towards the defect's site. At a charge of −1, with one unpaired electron and 68% of the atoms' spin on one C, it has 2 P at 1.71 Å and 1 Zn at 2.09 Å, where O had 2 P at 1.58 Å, and lies 0.6 Å off the site, and one Zn atom has moved 0.8 Å towards the defect's site. At a charge of +1, with one unpaired electron and 62% of the atoms' spin on one C, it has 1 O at 1.45 Å and 2 P at 1.68 to 1.77 Å, where O had 2 P at 1.58 Å, and lies 0.3 Å off the site, and one O atom has moved 0.8 Å towards the defect's site. At a charge of +2, it has 1 O at 1.30 Å and 1 P at 1.71 Å, where O had 2 P at 1.58 Å, and one O atom has moved 1.0 Å towards the defect's site.", "HSE06 often makes so wide a gap too narrow, by a few tenths of an eV or, in the widest, by over 2 eV, so levels may lie further from one edge or both than is given, and one just inside the true gap may be missed.", "The remaining notes are on the crystal's structure and ground state.", "The crystal lies 10 meV per atom above another structure of this formula, one from the Materials Project in space group Pbcm."]}, "run_times": {"this_property": ["Our DFT code, r²SCAN single point (11 atoms, 80 k-points): 6 s on 4 vCPUs (Intel Xeon).", "Our DFT code, HSE06 single point with band energies (11 atoms, 48 k-points, bands at 1 k-point): 12 s on 16 vCPUs (Intel Xeon).", "Our DFT code, r²SCAN single point with band energies (11 atoms, 192 k-points, bands at 4 k-points): 8 s on 4 vCPUs (Intel Xeon).", "Our DFT code, r²SCAN DFPT Γ-point phonons, permittivity and Born charges with their ground state (11 atoms, 80 k-points): 1.7 min on 16 vCPUs (Intel Xeon).", "pydefect, finite-size charge corrections, 20 runs: 2 to 5 s each on 4 vCPUs (Intel Xeon), summing to 47 s.", "Its runs, timed or not, include those on the perfect crystal, and the semilocal search for the defect's structures."]}}